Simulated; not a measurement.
{"formula": "ZrTaC2", "space_group": "R-3m", "property": "electron–phonon coupling and superconductivity", "method": {"name": "Harmonic phonons and their coupling to the electrons by linear response in r²SCAN, without spin–orbit coupling, and then the isotropic Eliashberg equations, with an assumed μ* of 0.13, the conventional value (arXiv:cond-mat/9604124), which we take at the phonons' root mean square energy", "program": "dft", "known_error": "In our tests on 39 superconductors it gave 0.3 to 5.5 times the measured transition temperature, and typically 1.3 times, on 20 its λ was typically 1.5 times the value inferred from experiment, and a few metals that hardly superconduct, or don't, got transitions of up to 12 K."}, "notes": ["The mesh of phonons stands for a supercell 13 Å wide. The electrons' smearing of 0.4 eV, with which the phonons were calculated, can hide a weak charge-density wave. For the sums over the Fermi surface, the phonons and their coupling were interpolated onto a much denser mesh.", "Spin–orbit coupling is left out, which may matter with Ta.", "Our own script gets the gap at 0 K, which is Δ and not 2Δ, from the isotropic transition by Mitrović's fit, the coherence length from that gap, and the penetration depth from λ and the plasma energy, as means over directions for a crystal without defects."], "values": {"electron_phonon_coupling_lambda": 0.58, "lambda_by_the_element_that_moves": {"Zr": 0.13, "Ta": 0.24, "C": 0.21}, "three_lowest_branches_share_of_lambda_percent": 43, "most_strongly_coupled_share_of_the_zone_that_gives_half_of_lambda_percent": 39, "superconducting_temperature_K": 4.2, "superconducting_temperature_at_other_mu_star_K": {"0.10": 6.3, "0.16": 2.5}, "superconducting_temperature_anisotropic_K": 4.4, "superconducting_temperature_by_mcmillans_formula_K": 5.1, "superconducting_temperature_by_allen_and_dynes_formula_K": 5.2, "superconducting_gap_meV": 0.64, "gap_spread_percent": 31, "london_penetration_depth_nm": 40, "coherence_length_nm": 170, "sommerfeld_coefficient_with_phonon_enhancement_mJ_per_K2_per_mol_of_formula_units": 4.0, "states_of_both_spins_at_fermi_level_per_eV_per_atom": 0.27, "plasma_energy_eV": 6.2, "root_mean_square_fermi_speed_1e6_m_per_s": 0.81, "coupling_weighted_logarithmic_mean_phonon_energy_meV": 30, "coupling_weighted_root_mean_square_phonon_energy_meV": 46, "lambda_times_mean_square_phonon_energy_meV2": 1200, "phonon_energy_below_which_half_of_lambda_lies_meV": 26, "highest_phonon_energy_meV": 86}, "structure": {"cell": {"a": 3.23, "c": 15.917}, "sites": [["Zr", "3a", 0, 0, 0], ["Ta", "3b", 0, 0, 0.5], ["C", "6c", 0, 0, 0.2452]], "relaxed_in": "r²SCAN", "starting_structure": "a calculated one from the Materials Project"}, "ground_state": {"method": "r²SCAN", "program": "dft", "energy_above_hull_meV_per_atom": 0, "magnetic_order": "none"}, "notes_on_the_results": {"notes": ["The anisotropic transition temperature is from equations that let the gap vary over the Fermi surface, and follow the density of states away from the Fermi level. At a quarter of that temperature, the middle 90% of the states at the Fermi level have gaps of 0.56 to 0.76 meV, a spread of 31% of their mean.", "With an eighth of the points on the mesh for the Fermi surface, λ comes out within 1%, and the transition within 0.1 K. The full mesh's density of states is within 3% of the converged one. The phonons' own mesh wasn't refined."]}, "run_times": {"this_property": ["r²SCAN single point (4 atoms, 196 k-points): 4 s on 4 vCPUs (Intel Xeon Platinum 8488C).", "r²SCAN relaxation, 2 runs (4 atoms): 18 s (864 k-points, 4 steps) and 21 s (5,324 k-points, 3 steps) on 4 vCPUs.", "r²SCAN DFPT electron–phonon coupling with its ground state, Boltzmann resistivity and Eliashberg equations (4 atoms, 864 k-points, 32-point q-mesh, 16,384-point fine k- and q-mesh): 13 min on 16 vCPUs (Intel Xeon).", "Together these used 3.4 vCPU-hours."]}}